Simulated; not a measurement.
{"formula": "SrBi2Ta2O9", "space_group": "Aea2", "property": "band gap under pressure", "method": {"name": "r²SCAN, from cells of slightly less and more volume with the shape and atoms relaxed, at 0 K", "program": "dft", "known_error": "In our tests of r²SCAN on nine mostly stiff crystals without moments, the gap's dE/d ln V was on average 1.0 eV from the measured one and its dE/dP 7 meV per GPa, though a soft crystal's error per GPa can be many times that."}, "notes": ["The slopes leave out spin–orbit coupling, which can change them."], "caution": "Some of these results are doubtful; see the notes after them.", "values": {"gap_slope_with_pressure_meV_per_GPa": null, "gap_slope_with_log_volume_eV": null, "least_direct_gap_slope_with_log_volume_eV": null, "hydrostatic_bulk_modulus_GPa": 68.5}, "structure": {"cell": {"a": 5.554, "b": 25.159, "c": 5.585}, "sites": [["Sr", "4a", 0, 0, 0], ["Bi", "8b", 0.0064, 0.2003, 0.1081], ["Ta", "8b", 0.0004, 0.0833, 0.5016], ["O", "4a", 0, 0, 0.4866], ["O", "8b", 0.0113, 0.158, 0.477], ["O", "8b", 0.2385, 0.424, 0.7305], ["O", "8b", 0.2406, 0.0744, 0.7507], ["O", "8b", 0.2455, 0.2501, 0.8035]], "relaxed_in": "r²SCAN", "starting_structure": "a calculated one from the Alexandria database"}, "ground_state": {"method": "r²SCAN", "program": "dft", "energy_above_hull_meV_per_atom": 5, "band_gap_eV": 2.86, "band_gap_with_spin_orbit_eV": 2.84, "magnetic_order": "none"}, "notes_on_the_results": {"notes": ["With 2% less and more volume (steps of 0.02 in ln V), and the shape and atoms relaxed, the pressure changes by +1.28 and −1.46 GPa, which is a bulk modulus of 68.5 GPa. Each 1% of volume changes a by 0.22%, b by 0.46% and c by 0.32%.", "The r²SCAN gap changes by +45 meV when squeezed and by +3 meV when stretched. Those make no single slope. The squeezed side alone gives a dE/d ln V of −2.27 eV and the stretched side 0.13, and neither counts as a result.", "The least direct gap changes by +61 meV when squeezed and by −1 meV when stretched. Those make no single slope. The squeezed side alone gives a dE/d ln V of −3.05 eV and the stretched side −0.06, and neither counts as a result.", "Its elastic constants didn't settle whether the structure is mechanically stable, and these results are for it with its symmetry kept.", "The remaining notes are on the crystal's structure and ground state.", "The crystal lies 5 meV per atom above another structure of this formula, a measured one (COD 1525918) in space group Cmc2_1.", "Without spin–orbit coupling, a wide gap in r²SCAN of an oxide of Bi is typically within about 10% of the measured edge of absorption."]}, "run_times": {"this_property": ["r²SCAN relaxation in a fixed cell, 8 runs (28 atoms, 100 k-points): from 24 s (1 step) to 1.7 min (7 steps) on 16 vCPUs, summing to 9.6 min.", "r²SCAN single point with band energies, 3 runs (28 atoms, 32 k-points, bands at 27 k-points): 20 to 32 s each on 16 vCPUs, summing to 74 s.", "Together these used 2.9 vCPU-hours."]}}